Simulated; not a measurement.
{"formula": "CsLiPbS2", "space_group": "C2/m", "property": "effective masses", "method": {"name": "r²SCAN+rVV10 without spin–orbit coupling or phonons, as the bare bands' conductivity masses, averaged over each edge's carriers at 300 K", "program": "The DFT code and BoltzTraP2 26.3.1", "known_error": "Without spin–orbit coupling, masses in compounds of Tl, Pb, Bi, Po or At can be far off, and in our tests on two lead chalcogenides were about four times the measured ones or more."}, "notes": ["A carrier's mass is the harmonic mean over directions.", "The distance to the next band is the least at one k-point, among the states within 0.1 eV of the edge.", "Spin–orbit coupling on its heavy atoms can change the masses markedly.", "Values are capped at 50 mₑ. A heavier mass is only rough, and the interpolation's noise can make it far too light.", "Coordinates of k are in the reciprocal axes of the conventional cell.", "The remaining notes are on the crystal's structure and ground state.", "The gap in r²SCAN+rVV10 is typically 20 to 30% too narrow, by our tests.", "With spin–orbit coupling a gap in r²SCAN+rVV10 is usually too narrow, so it needn't be nearer the real one than the gap without."], "caution": "Some of these results are doubtful; see the notes after them.", "values": {"electron_mass_mₑ": 0.51, "electron_masses_by_direction_mₑ": {"along b": 0.39, "at 25° from [10−1]": 0.49, "along [101]": 0.78}, "electron_density_of_states_mass_mₑ": 0.72, "effective_density_of_conduction_states_at_300_K_per_cm3": 1.5e+19, "conduction_bottom_at": "zone-boundary point k = (0, 0, 0.5)", "distance_to_the_next_conduction_band_eV": 0.38, "hole_mass_mₑ": 2.5, "hole_masses_by_direction_mₑ": {"along a": 1.2, "along b": 2.7, "along c": "over 50"}, "hole_density_of_states_mass_mₑ": 5.8, "effective_density_of_valence_states_at_300_K_per_cm3": 3.5e+20, "valence_top_at": "near k = (0.98, 0.18, −0.48)", "distance_to_the_next_valence_band_eV": 0.17}, "structure": {"cell": {"a": 15.007, "b": 4.267, "c": 9.479, "beta": 90.41}, "sites": [["Cs", "4i", 0.1624, 0, 0.1804], ["Li", "4i", 0.1964, 0, 0.5644], ["Pb", "4i", 0.444, 0, 0.2867], ["S", "4i", 0.1534, 0, 0.815], ["S", "4i", 0.3594, 0, 0.5265]], "relaxed_in": "r²SCAN+rVV10", "starting_structure": "a calculated one from the Alexandria database"}, "ground_state": {"method": "r²SCAN+rVV10", "program": "dft", "energy_above_hull_meV_per_atom": 9, "magnetic_order": "none"}, "notes_on_the_results": {"notes": ["Holes, whose edge lies at a point near k = (0.98, 0.18, −0.48): 1.21 mₑ along a, 2.74 along b and 69 along c, with a harmonic mean of 2.48. Their density-of-states mass, with all bands and valleys, is 5.80 mₑ. At the edge's own wavevector, the next band lies 0.46 eV lower. Among the states within 0.1 eV of the edge, that vertical distance falls to about 0.17 eV.", "HSE06 puts the conduction bottom at zone-boundary point k = (1, 0, 0), so the electrons' masses may differ from these."]}, "run_times": {"this_property": ["r²SCAN+rVV10 single point with band energies, 5 runs (10 atoms, 40 k-points): from 4 s (bands at 58 k-points) to 27 s (bands at 281 k-points) on 16 vCPUs, summing to 76 s.", "r²SCAN+rVV10 single point with band energies (10 atoms, 40 k-points, bands at 1 k-point): 14 s on 4 vCPUs (Intel Xeon).", "BoltzTraP2, band interpolation and Boltzmann transport (10 atoms, 4 bands, 555 irreducible k-points): 8 s on 4 vCPUs (AMD EPYC).", "Together these used 22 vCPU-minutes."]}}